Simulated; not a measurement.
{"formula": "SrV2O5", "space_group": "Pmmn", "property": "band gap and magnetic moments under pressure", "method": {"name": "r²SCAN+U (U = 1 eV on V), from cells of slightly less and more volume with the shape and atoms relaxed, at 0 K", "program": "dft", "known_error": "In our tests of r²SCAN on nine mostly stiff crystals without moments, the gap's dE/d ln V was on average 1.0 eV from the measured one and its dE/dP 7 meV per GPa, though a soft crystal's error per GPa can be many times that, and those tests say nothing of a magnet's slopes."}, "notes": ["The remaining notes are on the crystal's structure and ground state.", "r²SCAN+U can choose the wrong magnetic order, or give one to a crystal that really has none.", "A U can give moments to a compound with one d electron that really has none, as it does the metal SrVO₃, and VO₂, whose ions really pair."], "caution": "Some of these results are doubtful; see the notes after them.", "values": {"gap_slope_with_pressure_meV_per_GPa": -23.0, "gap_slope_with_log_volume_eV": 1.27, "least_direct_gap_slope_with_log_volume_eV": 0.8, "log_moment_slope_with_log_volume": 0.18, "hydrostatic_bulk_modulus_GPa": 55.4}, "structure": {"origin_choice": 2, "cell": {"a": 3.706, "b": 11.216, "c": 5.135}, "sites": [["Sr", "2a", 0.25, 0.25, 0.1325], ["V", "4e", 0.25, 0.5954, 0.3932], ["O", "2b", 0.25, 0.75, 0.5469], ["O", "4e", 0.25, 0.0738, 0.4841], ["O", "4e", 0.25, 0.617, 0.0757]], "relaxed_in": "r²SCAN+U (U = 1 eV on V)", "starting_structure": "a calculated one from the Open Quantum Materials Database"}, "ground_state": {"method": "r²SCAN+U", "program": "dft", "energy_above_hull_meV_per_atom": 0, "band_gap_eV": 1.69, "magnetic_order": "antiferromagnetic"}, "notes_on_the_results": {"notes": ["With 2% less and more volume (steps of 0.02 in ln V), and the shape and atoms relaxed, in the same magnetic order, the pressure changes by +1.09 and −1.13 GPa, which is a bulk modulus of 55.4 GPa. Each 1% of volume changes a by 0.01%, b by 0.13% and c by 0.86%.", "The r²SCAN+U gap changes by −27 meV when squeezed and by +24 meV when stretched, so dE/d ln V is 1.27 eV and dE/dP is −23.0 meV per GPa.", "The least direct gap changes by −17 meV when squeezed and by +15 meV when stretched, so its dE/d ln V is 0.80 eV and its dE/dP is −14.5 meV per GPa.", "The integral of the spin density's size, which is 0.30 μB per atom, changes by −0.36% when squeezed and by +0.37% when stretched, so d ln m/d ln V is 0.18.", "A slope of under 1 eV in the volume is within the method's error, so even its sign is unsure."]}, "run_times": {"this_property": ["r²SCAN+U relaxation in a fixed cell, 8 runs (16 atoms, 192 k-points, spin-polarised): from 17 s (2 steps) to 50 s (6 steps) on 16 vCPUs (AMD EPYC), summing to 4.1 min.", "r²SCAN+U single point with band energies, 3 runs (16 atoms, 192 k-points, spin-polarised): from 19 s (bands at 62 k-points) to 24 s (bands at 63 k-points) on 16 vCPUs (AMD EPYC), summing to 63 s.", "Together these used 82 vCPU-minutes."]}}